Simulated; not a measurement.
{"formula": "K3Cr2P3S12", "space_group": "P2_1/c", "property": "relaxed structure and ground state", "method": {"name": "PBE", "program": "dft", "in_general": "The crystal is relaxed with density functional theory in a plane-wave PAW code, using PBE, a GGA functional, with spin. DFT starts from a learned potential's guess (PET-MAD or PET-OMat) where that lies near the starting structure, and from the starting structure too where the guess goes far. A few collinear magnetic orders are tried wherever a moment survives, and the relaxation keeps the starting symmetry unless such an order lowers it. All this is at 0 K, for perfectly ordered crystals, without zero-point energy, spin–orbit coupling, a Hubbard U or long-range dispersion forces."}, "values": {"volume_Å3_per_atom": 29.0, "density_g_per_cm3": 2.0, "formation_energy_eV_per_atom": -0.737, "band_gap_eV": 1.68, "least_direct_gap_eV": 1.68, "magnetic_order": "antiferromagnetic", "net_spin_moment_μB_per_formula_unit": 0.0, "largest_atomic_spin_moment_μB": 2.61}, "structure": {"cell": {"a": 10.048, "b": 12.858, "c": 19.585, "beta": 113.54}, "sites": [["K", "4e", 0.2263, 0.1077, 0.2173], ["K", "4e", 0.2663, 0.0613, 0.5406], ["K", "4e", 0.2971, 0.0855, 0.8622], ["Cr", "4e", 0.2357, 0.7431, 0.7987], ["Cr", "4e", 0.2278, 0.7281, 0.6115], ["P", "4e", 0.0233, 0.1766, 0.3477], ["P", "4e", 0.2381, 0.7353, 0.4561], ["P", "4e", 0.4843, 0.6494, 0.7577], ["S", "4e", 0.0716, 0.6723, 0.6762], ["S", "4e", 0.0621, 0.6265, 0.0784], ["S", "4e", 0.0773, 0.6092, 0.2561], ["S", "4e", 0.115, 0.6685, 0.8703], ["S", "4e", 0.1174, 0.6395, 0.4934], ["S", "4e", 0.2397, 0.1733, 0.3871], ["S", "4e", 0.299, 0.1489, 0.7011], ["S", "4e", 0.3667, 0.6611, 0.4109], ["S", "4e", 0.386, 0.579, 0.6543], ["S", "4e", 0.365, 0.6872, 0.0526], ["S", "4e", 0.3879, 0.7007, 0.2336], ["S", "4e", 0.3963, 0.5935, 0.8295]], "relaxed_in": "PBE", "starting_structure": "a measured one from the Crystallography Open Database", "before_relaxation": {"space_group": "P2_1/c", "cell": {"a": 9.733, "b": 12.061, "c": 19.311, "beta": 112.65}, "sites": [["K", "4e", 0.2, 0.1284, 0.203], ["K", "4e", 0.279, 0.0841, 0.551], ["K", "4e", 0.29, 0.1001, 0.886], ["Cr", "4e", 0.218, 0.7272, 0.781], ["Cr", "4e", 0.2227, 0.7207, 0.6046], ["P", "4e", 0.027, 0.1618, 0.354], ["P", "4e", 0.244, 0.7408, 0.462], ["P", "4e", 0.487, 0.6349, 0.746], ["S", "4e", 0.064, 0.6675, 0.665], ["S", "4e", 0.071, 0.628, 0.067], ["S", "4e", 0.091, 0.607, 0.253], ["S", "4e", 0.103, 0.668, 0.876], ["S", "4e", 0.115, 0.609, 0.474], ["S", "4e", 0.247, 0.1703, 0.387], ["S", "4e", 0.286, 0.123, 0.722], ["S", "4e", 0.358, 0.684, 0.399], ["S", "4e", 0.381, 0.56, 0.64], ["S", "4e", 0.383, 0.679, 0.062], ["S", "4e", 0.395, 0.703, 0.233], ["S", "4e", 0.411, 0.582, 0.832]]}}, "measured": ["The calculation began from the structure of COD 1525826 (Coste et al., Journal of Solid State Chemistry 162, 195, 2001)."], "notes_on_the_results": {"notes": ["Relaxed K₃Cr₂P₃S₁₂: space group P2_1/c, 80 atoms in the primitive cell, 29.00 Å³ per atom, 2.00 g/cm³", "Neighbours: K1 has 7 S (5 at 3.26 to 3.38 and 2 at 3.80 to 3.88 Å) [2 more S at 4.21 to 4.28 Å]. K2 has 6 S at 3.23 to 3.44 Å. K3 has 6 S at 3.23 to 3.65 Å [1 more S at 4.28 Å]. Cr1 and Cr2 have 6 S at 2.38 to 2.48 Å [CrS₆ octahedron, angles 81 to 102°]. P1, P2 and P3 have 4 S at 2.00 to 2.13 Å. S1 has 1 P at 2.13 Å, 2 Cr at 2.48 Å and 2 K at 3.65 and 3.88 Å. S2, S3, S9 and S12 have 1 P at 2.06 to 2.07 Å, 1 Cr at 2.40 to 2.43 Å (P–S–Cr 89 to 90°) and 2 K at 3.29 to 3.44 Å. S4 and S5 have 1 P at 2.05 to 2.06 Å and 1 Cr at 2.39 to 2.41 Å (P–S–Cr 87 to 88°). S6 and S7 have 1 P at 2.00 Å and 3 K at 3.23 to 3.38 Å. S8 and S10 have 1 P at 2.07 Å, 1 Cr at 2.38 to 2.40 Å (P–S–Cr 87 to 88°) and 1 K at 3.30 to 3.33 Å. S11 has 1 P at 2.12 Å, 2 Cr at 2.46 Å and 1 K at 3.80 Å. The shortest Cr–Cr distance is 3.64 Å and K–P 3.88 Å.", "DFT ends in this structure both from the starting structure and from a learned potential's guess.", "Formation energy: −0.737 eV per atom, from bcc K (space group Im-3m), antiferromagnetic bcc Cr (space group Im-3m), black P (space group Cmce; measured enthalpies usually start from red P or else from white P, which lies higher) and orthorhombic S₈ (space group Fddd).", "Magnetism: antiferromagnetic, with no net moment. Spins are parallel out to 3.64 Å, and opposed in all of the Cr1–Cr2 pairs at 6.17 Å and in all of the Cr2–Cr2 pairs at 7.65 Å. The spins form (1 1 −1) layers 1.4 to 2.8 Å apart, two up and two down. The moments within atomic spheres, whose radii are about 0.4 of each atom's shortest bond and so grow with it, are Cr1 ±2.61, Cr2 ±2.61, S1 ±0.04, S11 ±0.04 μB.", "This is the lowest state found from 43 collinear starts. On the structure relaxed from parallel spins, rougher runs with fewer k-points give the states these energies in meV per Cr, by the share of pairs that are opposed: none of Cr1–Cr2 at 3.63 Å, all at 6.19 Å, none of Cr2–Cr2 at 7.63 Å and none of Cr1–Cr2 at 7.96 Å, −7.3; none of Cr1–Cr2 at 3.63 Å, all at 6.19 Å, all of Cr2–Cr2 at 7.63 Å and all of Cr1–Cr2 at 7.96 Å, −7.2; this order (none of Cr1–Cr2 at 3.63 Å, all at 6.19 Å, all of Cr2–Cr2 at 7.63 Å and none of Cr1–Cr2 at 7.96 Å), −7.2; parallel, 0; all of Cr1–Cr2 at 3.63 Å, all at 6.19 Å, none of Cr2–Cr2 at 7.63 Å and none of Cr1–Cr2 at 7.96 Å, +0.3. With each relaxed and with the full k-points, this state lies 6.9 meV per Cr below parallel spins. The list leaves out further states, from −7.2 up.", "Band gap (PBE): 1.68 eV, direct, at Γ. The valence bands are as high at the zone-boundary point k = (0.5, 0, −0.5), to within 0.01 eV. Here k is in the reciprocal axes of the conventional cell."]}, "run_times": {"this_calculation": ["The learned potential PET-OMat, first guess at the structure, which DFT may not use (80 atoms): 22 s on 4 vCPUs (AMD EPYC).", "PBE single point, 47 runs: from 11 s (80 atoms, 4 k-points, light settings) to 2.0 min (80 atoms, 16 k-points, spin-polarised) on 16 vCPUs (AMD EPYC), summing to 20 min.", "PBE relaxation, 5 runs (80 atoms, spin-polarised): from 22 s (4 k-points, 2 steps) to 75 s (6 k-points, 8 steps) on 16 vCPUs (AMD EPYC), summing to 4.3 min.", "PBE single point with band energies, 2 runs (80 atoms, 16 k-points, spin-polarised): 3.2 min (bands at 22 k-points) and 6.8 min (bands at 36 k-points) on 16 vCPUs (AMD EPYC).", "Together these used 9.2 vCPU-hours."]}}